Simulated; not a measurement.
{"film": "amorphous In–Ga–Zn oxide (In:Ga:Zn = 4:1:1)", "defect": "one H in an oxygen vacancy", "method": "Plane-wave PAW DFT in VASP 6.6.1, with the potentials In_d, Ga_d_GW, Zn, O and H, at 450 eV, in a periodic amorphous cell of about 72 metal atoms, made self-consistent at the one k-point (¼, ¼, ¼). Each run begins with a rough one in PBEsol, which in a charged cell gives a BRMIX warning, as it starts from neutral atoms. Every run is a single point at a structure that r²SCAN relaxed in our DFT code, in a cell that a learned potential had quenched. A defect's structure is a minimum from a search about one site. It needn't be the lowest there, nor its charge the stable one. The cell has one defect for about 100 O, and a uniform background cancels any charge. Its O are matched to the perfect film's by the least movement, which also names any vacant site, and a distance from the defect is from the nearest of that site and its H. r²SCAN and LAK are meta-GGAs, and HSE06 is a screened hybrid. A shift is a core electron's binding energy, as XPS sees it, less its element's mean in the perfect cell. An initial-state shift has no hole, and is that of the depth of r²SCAN's 1s level, for the metals too. A shift with the hole comes from the cost in total energy of taking an electron from one atom's O 1s, In 3d, Ga 2p or Zn 2p shell and out of the cell, while the valence electrons relax, without spin, and the atoms and the other core electrons are held. That cost less the 1s level's depth is set against its mean over eight O, or two atoms of that metal, drawn at random from the perfect cell, and the difference is added to the initial-state shift. A defect's cell is aligned with the perfect one on the levels of the half of the atoms that lie furthest from the defect. The atoms described are any hydroxyl's O, the nearest metal to any H on metal and, where electrons are trapped, the nearby metal or pair of metals whose spheres gain most s electrons in r²SCAN. Beside an H, those must also match the metals that hold the electrons in our DFT code. If that leaves no O or no metal, the most changed one is added, which is that within 4 Å whose 1s level the defect moves most, up or down. In, Ga and Zn count as bonded to O within 2.65, 2.35 and 2.5 Å, and to H within 2.45, 2.2 and 2.25, and H to O within 1.3.", "film's_making": "The film is modelled by 7 cubic, periodic and stoichiometric cells of 174 atoms, with no surface and no hydrogen of their own. A learned potential cooled each from a melt, at 10 K/ps from 1,900 to 700 K, at no pressure. 1 more of this film's cells was dropped for beginning to crystallise. r²SCAN relaxed the cells to zero pressure, though a cube keeps a shear stress of about 1 GPa, and aged them: it put a vacancy (neutral, and +2) or a proton at each O, or a hydride beside each metal atom, relaxed, undid that and relaxed again, and kept any form that was over 0.04 eV lower with no O–O or metal–metal bond. A wider search can still find lower ones. A sputtered or ALD film isn't made so, and its structure may differ.", "known_errors": "An initial-state shift can have the wrong sign beside a defect: in our first 450 or so defects, r²SCAN's hole added 0.4 to 1.0 eV at a hydroxyl, and took 0.3 to 1.0 eV from a metal with trapped electrons, 0.2 ± 0.1 from a hydride's metal and 0.1 ± 0.2 from an O beside a vacancy. Beside a charged defect that was alone, with no free carriers, the shifts would be roughly 0.2 eV higher for each positive charge and lower for each negative one, which can be 100% of them, and that isn't added. The few drawn atoms leave the zero of the shifts with a hole unsure by about 0.04 eV, or 8% of a shift of 0.5 eV. In five defects' cells, a cutoff of 600 eV or four k-points moved r²SCAN's shifts by at most 0.01 eV, or 2% of their mean size. Between gases, such shifts were within about 5% of those of PySCF with all electrons, though each metal had only two or three gases. No larger cell was tried, and no second code has repeated a film.", "lab_check": "Against hydroxyls' measured O 1s shifts in eight crystalline hydroxides and oxyhydroxides, r²SCAN's were 14% (0.16 eV) off on average, mostly too small, which passes our bar of 25%. LAK's and HSE06's were 12% off. In amorphous InGaZnO₄, ZnGa₂O₄ and ZnAl₂O₄, seven separations of O 1s from a metal's line, less the same in that metal's own oxide, were 92% (0.23 eV) off in r²SCAN, which misses that bar, though the sources themselves scatter by 0.1 to 0.3 eV. The shifts of metal–metal bonds in GaSe and InSe had the right sign and were 33% too small, but are too few for a test. No shift at a vacancy or a hydride was checked.", "series": "XPS shifts: single H atoms in oxygen vacancies in amorphous In–Ga–Zn oxide (In:Ga:Zn = 4:1:1)", "cell": {"name": "cell 4, site 98", "atoms_with_no_defect": "In48 Ga12 Zn12 O102", "side_Å": 13.05, "film's_density_g/cm³": 6.37}, "charge": "−1", "hydrogen_is": "H on metal", "metals_about_the_vacant_site_in_the_perfect_film": "In3Zn", "atoms_within_4_Å_of_the_defect_or_described_below,_by_their_numbers_in_this_cell,_xyz_in_Å": "the vacant site: 0.47 1.45 2.07; H 173: 0.00 0.00 0.00; Zn 62: 0.63 -1.37 0.65; Ga 54: 2.08 1.03 1.76; In 3: -0.14 0.63 3.45; In 22: 0.48 1.39 -1.28; O 102: -1.70 1.27 -1.00; In 17: -1.73 2.07 0.94; O 142: 2.12 1.99 0.07; O 156: 0.09 2.48 4.61; O 143: 2.72 3.02 2.42; O 110: 2.54 -0.64 0.90; O 115: 1.93 0.01 -2.10; In 37: -2.52 -0.59 -1.21; O 95: 0.85 -2.63 -0.76; O 157: -0.28 3.26 -0.09; In 39: 1.39 3.99 0.96; O 130: -2.36 1.10 2.76; O 98: 0.04 -1.67 2.45; Zn 61: 0.88 -1.61 -2.47; O 76: -2.65 -1.32 0.98; O 73: -1.16 -1.62 -2.41; In 32: 1.83 3.57 4.22; O 107: 0.64 4.72 2.84; O 136: 3.68 0.72 2.87; O 118: 1.06 -0.09 5.07; O 89: -2.29 3.64 2.13; Zn 69: 3.53 -0.35 -0.79; O 117: -0.09 1.99 -3.19; Zn 63: 2.94 0.21 4.64; O 149: -1.57 -0.71 4.57; O 133: -3.74 1.32 0.49", "about_this_form": ["A wider search in r²SCAN has since found a lower form at this site and charge.", "Its H is bonded as at charge +1, and metals nearby trap the two further electrons. Except in Ga-rich films with no In, such forms nearly always lie over their site's form at +1 in HSE06, even with the Fermi level at the conduction edge."], "atoms": [{"line": "O 1s of atom 133", "is": "the most changed O within 4 Å", "neighbours_(and_how_many_O_each_metal_has)": "Ga at 1.96 Å (5 O), In at 2.19 Å (6 O), In at 2.19 Å (5 O), In at 2.32 Å (7 O)", "from_the_defect_Å": 3.99, "in_the_perfect_film": "In at 2.13 Å (6 O), In at 2.14 Å (6 O), In at 2.20 Å (6 O)", "moved_from_there_Å": 0.78, "initial-state_shift_in_r²SCAN_eV": -0.42, "of_which_the_change_from_the_perfect_film_eV": -0.53, "shift_with_the_hole_eV": {"r²SCAN": -0.44, "LAK": -0.46, "HSE06": -0.44}}, {"line": "Zn 2p of atom 62", "is": "the nearest metal to an H on metal", "neighbours": "O at 1.91, 1.91 and 2.06 Å; H at 1.64 Å; nearest metal Ga at 3.01 Å", "from_the_defect_Å": 1.64, "in_the_perfect_film": "O at 1.93, 1.93, 2.02 and 2.11 Å; nearest metal Ga at 3.08 Å", "moved_from_there_Å": 0.2, "initial-state_shift_in_r²SCAN_eV": 0.04, "of_which_the_change_from_the_perfect_film_eV": 0.43, "shift_with_the_hole_eV": {"r²SCAN": -0.33, "LAK": -0.41, "HSE06": -0.37}}, {"line": "In 3d of atom 3", "is": "a metal with a share of the trapped electrons", "neighbours": "O at 2.15, 2.20, 2.26, 2.37 and 2.51 Å; nearest metal Ga at 2.81 Å", "from_the_defect_Å": 1.71, "in_the_perfect_film": "O at 2.07, 2.10, 2.13, 2.17, 2.27 and 2.49 Å; nearest metal In at 3.18 Å", "moved_from_there_Å": 0.4, "s_electrons_gained_in_r²SCAN": 0.09, "initial-state_shift_in_r²SCAN_eV": 0.18, "of_which_the_change_from_the_perfect_film_eV": 0.33, "shift_with_the_hole_eV": {"r²SCAN": -0.31, "LAK": -0.31, "HSE06": -0.37}}, {"line": "Ga 2p of atom 54", "is": "a metal with a share of the trapped electrons", "neighbours": "O at 1.94, 1.95, 1.97 and 2.19 Å; nearest metal In at 2.81 Å", "from_the_defect_Å": 1.69, "in_the_perfect_film": "O at 1.85, 1.89, 1.90, 1.91 and 2.13 Å; nearest metal Ga at 2.88 Å", "moved_from_there_Å": 0.22, "s_electrons_gained_in_r²SCAN": 0.08, "initial-state_shift_in_r²SCAN_eV": 0.21, "of_which_the_change_from_the_perfect_film_eV": 0.23, "shift_with_the_hole_eV": {"r²SCAN": -0.42, "LAK": -0.45, "HSE06": -0.44}}], "other_atoms_within_4_Å": {"columns": "the atom (and its neighbours), its distance from the defect in Å, its initial-state shift in r²SCAN, and the change in that from the perfect film, in eV", "rows": ["In 22 (5 O and 1 H, was 5 O) 1.95 0.14 0.22", "O 102 (In4, was In3Zn) 2.35 -0.14 -0.21", "In 17 (5 O, was 6 O) 2.55 0.33 0.50", "O 142 (In3Ga) 2.65 0.10 -0.08", "O 156 (In3) 2.77 -0.71 -0.03", "O 143 (In2Ga2) 2.77 0.12 -0.05", "O 110 (InGaZn2) 2.77 -0.17 -0.06", "O 115 (In2Zn2) 2.85 -0.24 -0.07", "In 37 (5 O, was 6 O) 2.85 0.36 0.19", "O 95 (In2Zn2) 2.87 -0.36 0.09", "O 157 (In4) 2.92 0.17 -0.01", "In 39 (6 O) 2.92 -0.02 -0.14", "O 130 (In2Ga2) 2.93 0.41 -0.11", "O 98 (In3Zn) 2.96 -0.11 0.04", "Zn 61 (4 O) 3.07 -0.10 -0.04", "O 76 (In3Ga) 3.12 0.19 0.05", "O 73 (In2Zn) 3.13 0.04 0.16", "In 32 (5 O) 3.31 -0.39 -0.05", "O 107 (In4) 3.36 -0.24 0.00", "O 136 (InGa2Zn) 3.39 0.09 -0.15", "O 118 (In3Zn) 3.42 -0.50 -0.10", "O 89 (In2GaZn) 3.52 -0.08 0.18", "Zn 69 (5 O) 3.63 -0.08 0.01", "O 117 (In3) 3.76 -0.42 -0.06", "Zn 63 (5 O) 3.77 -0.28 -0.04", "O 149 (In4) 3.88 -0.15 -0.18"]}, "initial-state_shifts_in_r²SCAN_of_the_cell's_101_O": {"mean_change_from_the_perfect_film_of_the_19_within_4_Å_eV": -0.06, "greatest_eV": {"here": 0.73, "at_the_same_sites_in_the_perfect_film": 0.64}, "number_over_+0.8_eV": {"here": 0, "at_the_same_sites_in_the_perfect_film": 0}}, "rough_addition_to_the_shifts_beside_the_defect_if_it_were_alone,_with_no_background_or_free_carriers,_as_a_point_charge_in_the_film's_calculated_static_permittivity_eV": -0.18, "mean_seconds_for_one_hole_on_16_vCPUs,_with_the_last_two_starting_from_r²SCAN's_orbitals": {"the start in PBEsol": 292, "r²SCAN": 500, "LAK": 562, "HSE06": 3136}, "run_times": ["r²SCAN ground state, with core levels and field gradients, in VASP, 2 runs (174 atoms): 749 to 901 s each on 16 vCPUs (AMD EPYC).", "single points with a core hole in r²SCAN, then LAK, then HSE06, in VASP, 4 runs (174 atoms): 3,224 to 5,474 s each on 16 vCPUs (AMD EPYC).", "LAK ground state, with core levels and field gradients, in VASP (174 atoms): 919 s on 16 vCPUs (Intel Xeon).", "HSE06 ground state, with core levels and field gradients, in VASP (174 atoms): 2,735 s on 16 vCPUs (Intel Xeon)."]}